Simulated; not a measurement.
{"formula": "MgUB2O7", "space_group": "Pbcm", "property": "refractive index and optical absorption", "method": {"name": "r²SCAN by independent particles, moved to HSE06's gap, without excitons, local fields, phonons or spin–orbit coupling", "program": "dft", "known_error": "In our tests on 54 crystals with direct gaps over 1.2 eV, it missed the refractive index measured below the gap by 3% on average, while Abbe numbers were about a quarter too high, and absorption near the edge was often only half the measured."}, "notes": ["The onsets share the error of HSE06's gap.", "Coordinates of k are in the reciprocal axes of the conventional cell.", "The remaining notes are on the crystal's structure and ground state.", "Where empty 5f levels set the gap, that in r²SCAN can be far narrower than a hybrid functional's, and we haven't tested it against measurement.", "With spin–orbit coupling a gap in r²SCAN is usually too narrow, so it needn't be nearer the real one than the gap without."], "caution": "Some of these results are doubtful; see the notes after them.", "structure": {"cell": {"a": 7.345, "b": 9.777, "c": 7.888}, "sites": [["Mg", "4d", 0.2347, 0.0485, 0.25], ["U", "4d", 0.2233, 0.4478, 0.25], ["B", "4d", 0.129, 0.7419, 0.25], ["B", "4d", 0.4686, 0.7879, 0.25], ["O", "4d", 0.0189, 0.6317, 0.25], ["O", "4d", 0.0756, 0.8729, 0.25], ["O", "4d", 0.3157, 0.7024, 0.25], ["O", "4d", 0.3613, 0.2331, 0.25], ["O", "4d", 0.4567, 0.9265, 0.25], ["O", "8e", 0.2266, 0.0498, 0.5207]], "relaxed_in": "r²SCAN", "starting_structure": "a measured one from the Crystallography Open Database"}, "values": {"refractive_index_at_long_wavelengths": 1.73, "electronic_permittivity": 2.98, "refractive_index_at_589_nm": 1.76, "refractive_index_at_589_nm_by_polarisation": {"along a": 1.76, "along b": 1.74, "along c": 1.78}, "birefringence_at_long_wavelengths": 0.049, "birefringence_at_589_nm": 0.04, "abbe_number": 35, "onset_of_direct_absorption_at_1_per_μm_eV": 4.52, "onset_above_band_gap_eV": 0.15, "onset_of_direct_absorption_at_10_per_μm_eV": 4.76, "direct_absorption_at_589_nm_per_μm": 0, "efficiency_of_an_ideal_solar_cell_0.5_μm_thick_by_direct_absorption_percent": 0.0}, "ground_state": {"method": "r²SCAN", "program": "dft", "energy_above_hull_meV_per_atom": 0, "magnetic_order": "none"}, "notes_on_the_results": {"notes": ["Every transition is moved up by 1.78 eV, which makes the least direct gap 4.38 eV, as in HSE06. That is also its band gap, to within 0.02 eV.", "The transition across r²SCAN's least direct gap, at the zone-boundary point k = (0.5, 0, 0), is forbidden or nearly so: its Kane energy 2|p|²/m is under 0.01 eV. No transition at that point up to 3.0 eV higher has a mean Kane energy of 1 eV.", "Some polarisation reaches 1 per μm at 4.49 eV, and at 4.94 eV all of them do, a spread of 0.44 eV. By axis, it is first reached at 4.51 eV along a, 4.50 eV along b and 4.94 eV along c.", "Up to 11 eV, the mean ε₂, smoothed by 0.1 eV, has 5 peaks, of which the lowest in energy and the most prominent are 2.1 at 5.0 eV, 1.5 at 6.8 eV, 1.6 at 8.5 eV and 1.5 at 9.0 eV.", "With an empty 5f shell, the real absorption can begin far under HSE06's gap. UO₃'s begins about 1 eV under it (Wei et al., Chem. Sci. 16, 6744, 2025), and uranyl salts absorb from 2.5 eV (Skrodzki et al., Sci. Rep. 8, 11629, 2018), though our HSE06 gives UO₂F₂ a gap of 5.0 eV. If p, d or f levels of uranium form a band edge, spin–orbit coupling mixes them, which can brighten a weak or forbidden transition, though not one that parity forbids, and can shrink the spread between polarisations. r²SCAN misplaces the f levels of uranium, so the transitions from or to them are unreliable.", "Spin–orbit coupling, which is left out, narrows the least direct gap by 0.31 eV, and may move the onsets by as much.", "A uranyl group also absorbs light from about 2.5 eV (Skrodzki et al., 2018, Sci. Rep. 8, 11629), by an excitation within the group, which a band gap leaves out.", "The remaining notes are on the crystal's structure and ground state.", "The ground state's band edges weren't searched for again with spin–orbit coupling, so its gap with that may be too wide."]}, "run_times": {"this_property": ["HSE06 single point with band energies (44 atoms, 3×3×3 k-mesh, bands at 7 k-points): 4.2 min on 32 vCPUs (AMD EPYC).", "r²SCAN single point with independent-particle optics (44 atoms, 36 k-points, 18-point k-mesh for the optics, 317 bands, k·p interpolation between the k-points): 60 s on 16 vCPUs (AMD EPYC).", "r²SCAN single point with independent-particle optics (44 atoms, 36 k-points, 1 k-point for the optics, 115 empty bands): 28 s on 16 vCPUs (AMD EPYC).", "Together these used 2.6 vCPU-hours."]}}